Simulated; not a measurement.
{"formula": "VSbSe4", "space_group": "C2/m", "property": "band gap", "method": {"name": "HSE06, without phonons or spin–orbit coupling", "program": "dft", "known_error": "In our tests on 44 magnetic insulators of 3d metals, HSE06 missed the measured gap, mostly an edge of absorption, by 0.7 eV on average, and was usually too wide."}, "notes": ["Whether the gap is direct is judged in the zone of the magnetic cell, which is twice as large as the crystal's primitive cell and folds its bands.", "HSE06 can open a false gap in a magnetic chalcogenide, pnictide or intermetallic compound of V, Cr, Fe, Co or Ni that is really a metal, or make a real gap far too wide: in one of our tests three times the measured one.", "HSE06 with spin–orbit coupling isn't set up here for magnets.", "Spin–orbit coupling, which is left out, may change this gap.", "The remaining notes are on the crystal's structure and ground state.", "The ground state's two gaps alone don't show whether spin–orbit coupling has inverted the bands.", "r²SCAN+rVV10 can choose the wrong magnetic order, or give one to a crystal that really has none."], "caution": "The crystal's structure or ground state is in some doubt; see the notes after the results.", "values": {"band_gap_eV": 0.58, "gap_type": "indirect, but nearly direct", "least_direct_gap_eV": 0.61, "band_gap_with_spin_orbit_eV": null}, "structure": {"cell": {"a": 12.345, "b": 3.654, "c": 6.561, "beta": 98.95}, "sites": [["V", "2a", 0, 0, 0], ["Sb", "2d", 0, 0.5, 0.5], ["Se", "4i", 0.1262, 0, 0.3465], ["Se", "4i", 0.3808, 0, 0.1223]], "relaxed_in": "r²SCAN+rVV10", "starting_structure": "a calculated one from the Alexandria database"}, "ground_state": {"method": "r²SCAN+rVV10", "program": "dft", "energy_above_hull_meV_per_atom": 14, "band_gap_eV": 0.26, "band_gap_with_spin_orbit_eV": 0.15, "magnetic_order": "antiferromagnetic"}, "notes_on_the_results": {"notes": ["The remaining notes are on the crystal's structure and ground state.", "Calculated moments can open a gap as narrow as this crystal's in one that is really a metal, as r²SCAN's do in TaSe₂, though a real gap may also be wider."]}, "run_times": {"this_property": ["HSE06 single point with band energies, 3 runs (12 atoms, 36 k-points, spin-polarised): from 60 s (bands at 7 k-points) to 70 s (bands at 10 k-points) on 16 vCPUs (AMD EPYC), summing to 3.2 min.", "PBEsol+U single point, 2 runs (12 atoms, 8 k-points, spin-polarised): 7 s each on 4 vCPUs (AMD EPYC).", "PBEsol+U search for the lowest filling of the orbitals (12 atoms, 8 k-points, spin-polarised, light settings): 79 s on 4 vCPUs (AMD EPYC).", "Together these used 58 vCPU-minutes."]}}